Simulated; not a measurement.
{"formula": "Zr5FeBi3", "space_group": "P-62m", "property": "relaxed structure and formation energy", "method": {"name": "r²SCAN", "program": "dft", "known_error": "On magnetic metals in our tests, it missed measured formation enthalpies by 0.08 eV per atom and volumes by 2% on average. Its competing phases and elements may have used any of our builds. Put on one zero, their energies agreed within 0.13 meV per atom in nine of ten, but about one magnetic run in fifty ended in another state."}, "notes": ["The values with spin–orbit coupling rest on a further run, with no atom moved and the spins started along c. All the others leave it out. In our tests on four compounds of Pb, formation energies lay 0.12 eV per atom below measured enthalpies on average without the coupling, and 0.03 below with it.", "The hull is built from a list of measured and predicted phases of these elements, in the same method. Most of those were relaxed by a learned potential and then loosely by DFT, which in a few left the potential's cell as it was.", "In our tests the cohesive energies of 22 transition metals missed by 0.4 eV per atom on average, and a compound carries its elements' errors in proportion.", "Without spin–orbit coupling, which lowers free atoms of Tl, Pb, Bi and Po, the cohesive energy is too high.", "The states at the Fermi level are averaged over about 0.1 eV.", "A label such as Zr1 counts that element's sites, in the structure's order.", "The formation energy is relative to ω-Zr (lower in r²SCAN than its usual form), ferromagnetic bcc Fe and rhombohedral Bi.", "r²SCAN puts the magnetic metals Cr, Fe and Co too low in energy beside many of their compounds, so one that has been made can seem unstable, most of all where that element is among its competing phases. In our tests, the formation energies of CoSb, Co₂P, Zr₂Co, HfCo₂, FeGe, FeSi and Cr₃Si lay about 0.1 to 0.2 eV per atom above measured ones, but those of Pt's alloys with Cr or Fe (CrPt₃, FePt, FePt₃ and Fe₃Pt) lay about as far below.", "r²SCAN can give a metal moments that are too large, or that the real one lacks, and can choose the wrong order."], "values": {"formation_energy_eV_per_atom": -0.411, "energy_above_hull_meV_per_atom": 3, "cohesive_energy_eV_per_atom": 4.85, "band_gap_eV": 0.0, "states_at_fermi_level_per_eV_per_atom": 0.52, "unenhanced_sommerfeld_coefficient_mJ_per_K2_per_mol_of_atoms": 1.22, "density_g_per_cm3": 9.54, "volume_Å3_per_atom": 22.03, "magnetic_order": "antiferromagnetic", "kind_of_order_is_decided_in_this_method": true, "net_moment_μB_per_formula_unit": 0.0, "formation_energy_with_spin_orbit_eV_per_atom": -0.376, "band_gap_with_spin_orbit_eV": 0.0, "states_at_fermi_level_with_spin_orbit_per_eV_per_atom": 0.53, "dimensions_of_bonding": 3, "is_polar": false, "nearest_neighbours_Å": {"Fe–Fe": 2.65, "Zr–Fe": 2.68, "Zr–Zr": 2.91, "Zr–Bi": 2.98}, "neighbours": {"Zr1": "2 Fe at 2.68 Å (74° apart), 5 Bi (2 at 3.04, 2 at 3.17 and 1 at 3.20 Å) and 10 Zr (2 at 3.70 and 8 at 3.72 Å)", "Zr2": "2 Fe at 2.74 Å, 5 Bi (2 at 2.98, 1 at 3.10 and 2 at 3.13 Å) and 8 Zr (4 at 3.56 and 4 at 3.72 Å)", "Zr3": "8 Zr (2 at 2.91 to 2.97 and 6 at 3.56 to 3.72 Å) and 6 Bi (3 at 3.09 and 3 at 3.13 Å)", "Fe": "1 Fe at 2.65 Å and 6 Zr (3 at 2.68 and 3 at 2.74 Å)", "Bi1": "9 Zr at 3.04 to 3.20 Å and 2 Bi at 3.56 Å", "Bi2": "9 Zr at 2.98 to 3.17 Å and 2 Bi at 3.56 Å"}, "shortest_distances_of_other_pairs_Å": {"Fe–Bi": 3.59}, "lowest_mixture_of_other_formulas": [{"formula": "Zr10Bi7", "space_group": "P-31m", "share_of_atoms": 0.708, "formation_energy_eV_per_atom": -0.463, "structure_is_by_analogy": true}, {"formula": "ZrFe2", "space_group": "Fd-3m", "share_of_atoms": 0.167, "formation_energy_eV_per_atom": -0.199, "structure_is_from": "the Materials Project"}, {"formula": "Zr2Bi", "space_group": "I4/mmm", "share_of_atoms": 0.125, "formation_energy_eV_per_atom": -0.416, "structure_is_by_analogy": true}], "energy_above_that_mixture_meV_per_atom": 3}, "structure": {"cell": {"a": 8.827, "c": 5.878}, "sites": [["Zr", "3f", 0.2423, 0, 0], ["Zr", "3g", 0.7287, 0, 0.5], ["Zr", "4h", "1/3", "2/3", 0.2527], ["Fe", "2e", 0, 0, 0.2748], ["Bi", "3f", 0.6053, 0, 0], ["Bi", "3g", 0.3776, 0, 0.5]], "relaxed_in": "r²SCAN", "before_relaxation": {"source": "a guess, made by putting other elements into another crystal's structure, and relaxing or resizing it with learned potentials", "space_group": "P6_3/mcm", "cell": {"a": 8.843, "c": 5.895}, "sites": [["Zr", "4d", "1/3", "2/3", 0], ["Zr", "6g", 0.2595, 0, 0.25], ["Fe", "2b", 0, 0, 0], ["Bi", "6g", 0.6143, 0, 0.25]]}}, "notes_on_the_results": {"notes": ["DFT reaches this structure both by itself and after a learned potential has taken the relaxation's first steps. No distortion of lower symmetry was looked for, except any that an order of spins or orbitals brings, so the crystal may be unstable against one.", "The crystal's relaxation began in space group P6_3/mcm with 18 atoms in the primitive cell, and didn't keep that symmetry.", "Another structure of this formula, one built by analogy with a form of Zr₅FeSb₃, in space group P6_3/mcm, lies 1 meV per atom above the crystal, which counts as a tie, and has nearly the same volume.", "Against the structure on which the magnetic orders were first compared, the lowest one's relaxation shifts atoms by up to 0.15 Å."]}, "run_times": {"relaxation_and_ground_state": ["The learned potential PET-OMat, first guess at the structure, which DFT may not use (18 atoms): 8 s on 4 vCPUs (Intel Xeon).", "r²SCAN single point, 3 runs (18 atoms): from 27 s (175 k-points, light settings) to 39 s (36 k-points, spin-polarised) on 4 vCPUs (Intel Xeon), summing to 1.7 min.", "r²SCAN single point, 19 runs: from 14 s (18 atoms, 324 k-points) to 8.7 min (72 atoms, 120 k-points, spin-polarised) on 16 vCPUs (Intel Xeon), summing to 41 min.", "r²SCAN relaxation, 7 runs: from 24 s (18 atoms, 45 k-points, spin-polarised, 5 steps) to 11 min (72 atoms, 120 k-points, spin-polarised, 4 steps) on 16 vCPUs (Intel Xeon), summing to 25 min.", "r²SCAN single point with band energies (36 atoms, 240 k-points, bands at 48 k-points, spin-polarised): 11 min on 16 vCPUs (Intel Xeon).", "r²SCAN single point with density of states (36 atoms, 48 k-points, 384-point k-mesh for the density of states, spin-polarised): 1.8 min on 16 vCPUs (Intel Xeon).", "r²SCAN+SOC single point with density of states (36 atoms, 48 k-points, 384-point k-mesh for the density of states): 6.1 min on 16 vCPUs (Intel Xeon).", "Together these used 23 vCPU-hours."]}}